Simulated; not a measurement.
{"formula": "Na2LaIrH8", "space_group": "P-3m1", "property": "band gap", "method": {"name": "HSE06, without phonons or spin–orbit coupling, but for the values that name the coupling", "program": "dft", "known_error": "In our tests on nine compounds of Pd, Pt or Ir without moments, none an oxide, fluoride or chloride, HSE06 missed the measured gap by 0.3 eV on average, either way."}, "notes": ["If this gap lies between the filled and the empty d levels of Ir, excitations within that shell can absorb light far below it.", "The change that spin–orbit coupling makes to the gap is from HSE06 made self-consistent with it."], "structure": {"cell": {"a": 4.851, "c": 6.417}, "sites": [["Na", "2d", "1/3", "2/3", 0.3716], ["La", "1a", 0, 0, 0], ["Ir", "1b", 0, 0, 0.5], ["H", "2d", "1/3", "2/3", 0.0231], ["H", "6i", 0.1575, 0.8425, 0.6576]], "relaxed_in": "r²SCAN", "starting_structure": "a calculated one from the Alexandria database"}, "values": {"band_gap_eV": 2.89, "gap_type": "indirect", "valence_top_at": "A", "conduction_bottom_at": "M", "least_direct_gap_eV": 2.98, "least_direct_gap_at": "A", "band_gap_with_spin_orbit_eV": 2.91, "gap_type_with_spin_orbit": "indirect, but nearly direct", "least_direct_gap_with_spin_orbit_eV": 2.94}, "ground_state": {"method": "r²SCAN", "program": "dft", "energy_above_hull_meV_per_atom": 54, "band_gap_eV": 2.45, "band_gap_with_spin_orbit_eV": 2.47, "magnetic_order": "none"}, "run_times": {"this_property": ["HSE06 single point with band energies, 2 runs (12 atoms): 10 s (36 k-points, bands at 1 k-point) and 18 s (100 k-points, bands at 4 k-points) on 16 vCPUs (Intel Xeon).", "HSE06+SOC single point with band energies (12 atoms, 36 k-points, bands at 1 k-point): 42 s on 16 vCPUs (Intel Xeon).", "Together these used 19 vCPU-minutes."]}}